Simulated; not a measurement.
{"formula": "Tl2MoO4", "space_group": "P-3m1", "property": "orbital make-up of the electronic states", "method": {"name": "r²SCAN, with Löwdin's projections of the states", "program": "our DFT code", "known_error": "In our tests on 61 crystals, our DFT code and VASP agreed within 0.05 eV on a centre and 1 point on a share nine times in ten, but another choice of orbitals often changes a share by 10 to 60% of itself, and typically moves a centre by 0.1 eV, or by 0.3 for an early metal's d and 0.7 for a metal's p."}, "notes": ["Our DFT code projects the states on free atoms' orbitals, made orthogonal by Löwdin's method, and our own script averages over energy, so counts and shares are approximate.", "A shell's centre is the mean energy of the middle 80% of its filled states, over all its element's atoms, and its marks are the means around their 10% and 90% points. Its count includes its share of the bonds, so a formally empty shell has one too.", "What a shell has below the lowest energy that is counted, as in the 2s bands of N, O and F, is left out, so its count can be short.", "Energies are from the valence-band top, and states are counted down to −12 eV, or −17 for Tl 6s. A shell may have gaps between its marks, so its centre is a mean and needn't be a level. Weight in a distant band can pull a mark far out, and the centre too.", "The shares of the highest filled and the lowest empty state are means over any states that are degenerate with them. Those within 0.3 eV can differ, since a flatter band nearby can outweigh that state.", "The rest of the states lies in shells that aren't named, such as most elements' outer s, or in no orbital, as between the atoms. Most metals' empty p shells aren't projected on, so their neighbours' counts and shares take in part of that weight.", "These states are calculated without spin–orbit coupling, which would split Tl 6p.", "The remaining notes are on the crystal's structure and ground state.", "A real form can lie above another if it is made at high pressure or temperature. DFT can also misrank two forms, as r²SCAN puts rutile above anatase, and hcp Co above bcc.", "In a wide-gap oxide of Ti, V, Nb, Ta, Mo or W, the gap in r²SCAN is typically 0 to 15% below the measured edge of absorption, by our tests.", "With spin–orbit coupling a gap in r²SCAN is usually too narrow, so it needn't be nearer the real one than the gap without."], "structure": {"cell": {"a": 6.191, "c": 8.336}, "sites": [["Tl", "1a", 0, 0, 0], ["Tl", "1b", 0, 0, 0.5], ["Tl", "2d", "1/3", "2/3", 0.1821], ["Mo", "2d", "1/3", "2/3", 0.6832], ["O", "2d", "1/3", "2/3", 0.4702], ["O", "6i", 0.1786, 0.8214, 0.7566]], "relaxed_in": "r²SCAN", "starting_structure": "a calculated one from the Materials Project"}, "values": {"filled_shells": {"Tl 6s": {"electrons_per_atom": 1.8, "centre_eV": -2.78, "lower_mark_eV": -5.3, "upper_mark_eV": -0.3}, "Tl 6p": {"electrons_per_atom": 0.5, "centre_eV": -3.03, "lower_mark_eV": -5.1, "upper_mark_eV": -1.2}, "Mo 4d": {"electrons_per_atom": 3.5, "centre_eV": -4.02, "lower_mark_eV": -5.1, "upper_mark_eV": -2.7}, "O 2p": {"electrons_per_atom": 4.7, "centre_eV": -2.33, "lower_mark_eV": -4.5, "upper_mark_eV": -1.0}}, "shares_within_0.3_eV_of_the_valence_band_top_percent": {"O 2p": 56, "Tl 6s": 38, "Mo 4d": 2, "Tl 6p": 2, "the rest": 3}, "shares_within_0.3_eV_of_the_conduction_band_bottom_percent": {"Tl 6p": 51, "Mo 4d": 29, "O 2p": 13, "Tl 6s": 1, "the rest": 6}, "shares_of_the_highest_filled_state_percent": {"O 2p": 59, "Tl 6s": 37, "Tl 6p": 1, "the rest": 3}, "shares_of_the_lowest_empty_state_percent": {"Tl 6p": 57, "Mo 4d": 28, "O 2p": 10, "the rest": 5}}, "ground_state": {"method": "r²SCAN", "program": "our DFT code", "energy_above_hull_meV_per_atom": 9, "magnetic_order": "none"}, "notes_on_the_results": {"notes": ["The remaining notes are on the crystal's structure and ground state.", "The crystal lies 9 meV per atom above another structure of this formula, a measured one (COD 2103606) in space group C2."]}, "run_times": {"this_property": ["Our DFT code, r²SCAN single point with density of states (14 atoms, 75 k-points, 847-point k-mesh for the density of states): 12 s on 16 vCPUs (AMD EPYC)."]}}